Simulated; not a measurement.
{"formula": "BaTm2ZnO5", "space_group": "Pnma", "property": "the electronic and static permittivities, Born charges and optical vibrations at Γ", "method": {"name": "the dielectric response, starting from the crystal as relaxed in B3LYP", "program": "our DFT code", "run_in": "B3LYP", "by_quantity": ["birefringence: B3LYP, of the electrons alone, at long wavelengths; in size", "refractive index: B3LYP, of the electrons alone, at long wavelengths"], "in_general": "Perturbation theory gives the electronic permittivity and, except in most magnets, the Born charges. Where it can't take the ground state's functional, another stands in. Harmonic vibrations give the ions' part. Against measurements, r²SCAN's electronic permittivity was typically 5% off (HSE06's 2%), at worst 31% high or 66% low, and the top frequency 3%. Across 120 crystals, r²SCAN's static permittivity was typically 4% off below 20, and 21% above. Our DFT code gives the electrons' response and force constants. A repeat uses VASP. Our own scripts take slopes where runs give only forces or Berry phases, impose symmetry and sum rules, find the modes, and apply Gonze and Lee's formulas.", "caveats": ["Our DFT code calculated the response to a field and the vibrations at Γ by perturbation theory in B3LYP, for the relaxed crystal. The force constants come from a coarser k-mesh than usual, and are corrected by the change that r²SCAN shows between the two. The field's k-mesh was a little too coarse. So the response is corrected by two thirds of the change that r²SCAN shows from that mesh to a converged one, since HSE06's electronic permittivity changed by about that share in our tests.", "Our PAW files hold the 4f electrons of Tm in the core, as those of a trivalent ion, so its 4f moments and levels are left out unless a method treats that shell by name."]}, "structure": {"cell": {"a": 12.294, "b": 5.694, "c": 7.074}, "sites": [["Ba", "4c", 0.1025, 0.25, 0.0784], ["Tm", "4c", 0.2083, 0.25, 0.6188], ["Tm", "4c", 0.426, 0.25, 0.899], ["Zn", "4c", 0.3508, 0.25, 0.3087], ["O", "4c", 0.3989, 0.25, 0.5772], ["O", "8d", 0.0671, 0.5003, 0.6602], ["O", "8d", 0.2248, 0.5003, 0.3592]], "relaxed_in": "B3LYP", "starting_structure": "a measured one from the Crystallography Open Database"}, "values": {"electronic_permittivity": 3.93, "static_permittivity": 20.5, "refractive_index": 1.982, "birefringence": 0.014, "lowest_optical_vibration_at_Γ_in_cm⁻¹": 47, "highest_vibration_at_Γ_without_the_longitudinal_shift_in_cm⁻¹": 606, "highest_vibration_at_Γ_with_the_longitudinal_shift_in_cm⁻¹": 606}, "notes_on_the_results": {"notes": ["Our DFT code calculated the response to a field and the vibrations at Γ by perturbation theory in B3LYP, for the relaxed crystal. The force constants come from a coarser k-mesh than usual, and are corrected by the change that r²SCAN shows between the two. The field's k-mesh was a little too coarse. So the response is corrected by two thirds of the change that r²SCAN shows from that mesh to a converged one, since HSE06's electronic permittivity changed by about that share in our tests. Uncorrected, its mean is 3.89.", "Electronic permittivity ε∞, with the ions held: 3.95 along a, 3.94 along b and 3.89 along c, with a mean of 3.93. Well below the gap and above the vibrations, the mean gives a refractive index of 1.982, and the birefringence is 0.014.", "Born charges in e, as means over directions, with their range over an element's sites: Ba +2.75, Tm +3.62 to +3.76, Zn +2.11, O −2.47 to −2.41.", "Static permittivity, with the ions free and the cell held: 19.1 along a, 22.4 along b and 20.0 along c, with a mean of 20.5. Of the 16.6 that the ions add to the mean, 2.33 comes from the vibration at 265 cm⁻¹ (kinetic energy 76% O, 13% Tm and 11% Zn), 2.17 from that at 204 cm⁻¹ (80% O and 20% Zn) and 1.34 from that at 278 cm⁻¹ (75% O and 23% Zn). The lowest vibration that adds 0.1 or more is at 67 cm⁻¹ (65% Ba and 30% Tm), and adds 0.22. The polar vibrations' mean frequency, weighted by what each adds and taken over inverse squares, is 158 cm⁻¹.", "Optical vibrations at Γ, without the longitudinal shift, run from 47 to 606 cm⁻¹, and number 105. The lowest one's kinetic energy is 53% Tm, 20% O and 19% Ba, and the highest one's 99% O. With the field that a long polar wave brings, the polar vibrations reach 603 cm⁻¹ at most, so the highest frequency is still the 606 of one that isn't polar."]}, "run_times": {"this_calculation": ["Our DFT code, B3LYP DFPT Γ-point phonons with their ground state (36 atoms, 8 k-points): 45 min on 16 vCPUs (AMD EPYC).", "Our DFT code, r²SCAN DFPT Γ-point phonons with their ground state, 2 runs (36 atoms): 11 min (8 k-points) and 12 min (24 k-points) on 16 vCPUs (Intel Xeon).", "Our DFT code, B3LYP single point (36 atoms, 6 k-points): 91 s on 16 vCPUs (Intel Xeon).", "Our DFT code, B3LYP DFPT permittivity and Born charges with their ground state (36 atoms, 6 k-points): 12 min on 16 vCPUs (Intel Xeon).", "Our DFT code, r²SCAN DFPT permittivity and Born charges with their ground state, 2 runs (36 atoms): 83 s (6 k-points) and 6.5 min (24 k-points, 192-point k-mesh for the field's response in a reduced basis) on 16 vCPUs.", "Together these used 24 vCPU-hours."]}}